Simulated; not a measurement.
{"formula": "Nb3Au", "space_group": "Pm-3n", "property": "sound speeds, the Debye temperature, and rough estimates of the thermal conductivity", "method": {"name": "Christoffel's equation for sound, starting from the crystal as relaxed in BEEF-vdW", "program": "VASP 6.6.1", "run_in": "BEEF-vdW", "by_quantity": ["Debye temperature, longitudinal speed of sound, transverse speed of sound: BEEF-vdW, from the elastic constants"], "in_general": "The elastic constants, from strained cells in the ground state's own method, give the speeds and the Debye temperature. Cahill's model gives the conductivity of a glass, and Slack's formula a rough one for the crystal, with no scattering calculated and the anharmonicity guessed from Poisson's ratio. In our test on 51 measured crystals, with r²SCAN's elastic constants, Slack's was typically off by a factor of 2.6, either way. The ground state's own program gives the stresses. Our own scripts fit the elastic constants to them, and apply the published formulas."}, "structure": {"cell": {"a": 5.251}, "sites": [["Nb", "6c", 0.25, 0, 0.5], ["Au", "2a", 0, 0, 0]], "relaxed_in": "BEEF-vdW", "starting_structure": "a measured one from the Crystallography Open Database"}, "values": {"longitudinal_sound_speed_of_a_polycrystal_in_km/s": 4.85, "shear_sound_speed_of_a_polycrystal_in_km/s": 2.33, "Debye_mean_of_the_sound_speeds_in_km/s": 2.55, "highest_sound_speed_in_any_direction_in_km/s": 5.49, "lowest_sound_speed_in_any_direction_in_km/s": 1.85, "acoustic_impedance_of_a_polycrystal_in_MRayl": 52.9, "Debye_temperature_from_the_elastic_constants_in_K": 289, "least_lattice_thermal_conductivity_at_300_K_by_Cahill's_model_in_W/(m_K)": 0.71, "lattice_thermal_conductivity_at_300_K_by_Slack's_formula_in_W/(m_K)": null}, "notes_on_the_results": {"notes": ["Sound, from the elastic constants by VASP's BEEF-vdW: in a polycrystal 4.85 km/s lengthwise and 2.33 in shear, from a bulk modulus of 177 GPa, a shear modulus of 59.5 GPa and a density of 10.91 g/cm³. Its acoustic impedance is 52.9 MRayl.", "The three waves' speeds in km/s are 5.49, 1.85 and 1.85 along a. Over all directions they range from 1.85 to 5.49.", "Debye temperature: 289 K, from a mean speed of 2.55 km/s, which is over the single crystal's directions and weights the slowest waves most.", "Cahill's model gives 0.71 W/(m K) at 300 K for the conductivity that its lattice would have as a glass, which is roughly the least that it could have.", "In BEEF-vdW it is a metal, whose electrons carry and scatter heat, so Slack's estimate is left out."]}, "run_times": {"this_calculation": ["The learned potential PET-OMat, finite-difference Hessian to precondition DFT's relaxation, 2 runs (8 atoms): 13 s each on 4 vCPUs (AMD EPYC).", "VASP, BEEF-vdW relaxation in a fixed cell for the elastic constants, 2 runs (8 atoms, 13×13×13 k-mesh, 4 steps): 37 to 41 min each on 16 vCPUs (AMD EPYC).", "Together these used 21 vCPU-hours."]}}